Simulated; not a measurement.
{"formula": "C9H16N2O4S", "space_group": "P2_1", "property": "spin–orbit splittings at the band edges", "method": {"name": "r²SCAN with spin–orbit coupling", "program": "dft", "known_error": "In our tests on 11 semiconductors with no atom heavier than tellurium, r²SCAN's split-off energies were typically 5% under the measured ones (in Carrier and Wei, arXiv:cond-mat/0403409), while its gaps are usually too narrow, and its spin splittings have had only one test against measurement (Sakano et al., arXiv:1205.3005)."}, "notes": ["The bands, and so the gap, were made self-consistent with spin–orbit coupling, with no atom moved.", "Coordinates of k are in the reciprocal axes of the conventional cell.", "The remaining notes are on the crystal's structure and ground state.", "In a crystal of molecules, the gap in r²SCAN+rVV10 was typically 35 to 45% narrower than by G₀W₀ in our tests."], "structure": {"cell": {"a": 5.327, "b": 9.46, "c": 10.517, "beta": 91.77}, "sites": [["C", "2a", 0.0003, 0, 0.2596], ["C", "2a", 0.1923, 0.9409, 0.5362], ["C", "2a", 0.2582, 0.1923, 0.8679], ["C", "2a", 0.2684, 0.9569, 0.2964], ["C", "2a", 0.3013, 0.0675, 0.7799], ["C", "2a", 0.3319, 0.1653, 0.443], ["C", "2a", 0.3528, 0.16, 0.0036], ["C", "2a", 0.3468, 0.0041, 0.4303], ["C", "2a", 0.3599, 0.6587, 0.9866], ["H", "2a", 0.0342, 0.612, 0.7215], ["H", "2a", 0.0096, 0.8998, 0.5041], ["H", "2a", 0.0412, 0.4824, 0.8413], ["H", "2a", 0.0567, 0.2128, 0.8712], ["H", "2a", 0.0516, 0.2642, 0.0837], ["H", "2a", 0.1351, 0.4389, 0.6873], ["H", "2a", 0.2333, 0.9687, 0.8208], ["H", "2a", 0.2797, 0.0572, 0.0316], ["H", "2a", 0.2896, 0.8423, 0.2895], ["H", "2a", 0.3029, 0.3698, 0.0646], ["H", "2a", 0.3129, 0.2515, 0.1828], ["H", "2a", 0.2931, 0.8613, 0.5927], ["H", "2a", 0.3506, 0.2872, 0.8329], ["H", "2a", 0.402, 0.004, 0.2316], ["H", "2a", 0.4555, 0.4771, 0.5505], ["H", "2a", 0.4972, 0.0544, 0.7544], ["O", "2a", 0.1364, 0.6064, 0.341], ["O", "2a", 0.2561, 0.7676, 0.9402], ["O", "2a", 0.252, 0.5517, 0.0286], ["O", "2a", 0.3956, 0.245, 0.357], ["N", "2a", 0.2487, 0.2137, 0.5564], ["N", "2a", 0.2503, 0.2681, 0.0902], ["S", "2a", 0.1281, 0.0892, 0.6344]], "relaxed_in": "r²SCAN+rVV10", "starting_structure": "a measured one from the Crystallography Open Database"}, "values": {"r²SCAN_gap_without_the_coupling_eV": 4.98, "r²SCAN_gap_with_the_coupling_eV": 4.98, "valence_top_at": "near k = (0.33, 0, 0.42)", "conduction_bottom_at": "zone-boundary point k = (0, 0, 0.5)", "valence_spin_splitting_meV": 7, "conduction_spin_splitting_meV": 0, "conduction_spin_splitting_coefficient_α_eV_Å": "under 0.05"}, "ground_state": {"method": "r²SCAN+rVV10", "program": "dft", "energy_above_hull_meV_per_atom": 172, "magnetic_order": "none"}, "notes_on_the_results": {"notes": ["Without the coupling, neither edge is a threefold level that lies clear of the other bands, so no split-off energy is given.", "Spins at the valence edge: the band's two branches lie 7.2 meV apart. The edge is a valley away from the k-points at which time reversal makes them meet, so it has no linear coefficient.", "Spins at the conduction edge: the band's two branches lie within 1 meV of each other. Near the zone-boundary point k = (0, 0, 0.5) they have no splitting that is linear in k, or one with a coefficient under 0.05 eV Å."]}, "run_times": {"this_property": ["r²SCAN single point, 2 runs (64 atoms): 5 s (20 k-points) and 21 s (72 k-points) on 16 vCPUs (AMD EPYC).", "r²SCAN single point with band energies, 3 runs (64 atoms, 20 k-points): from 23 s (bands at 20 k-points) to 30 s (bands at 56 k-points) on 16 vCPUs (AMD EPYC), summing to 77 s.", "r²SCAN+SOC single point with band energies (64 atoms, 20 k-points, with a search for the band edges over many further k-points): 2.4 min on 16 vCPUs (AMD EPYC).", "Together these used 66 vCPU-minutes."]}}